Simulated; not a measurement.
{"formula": "CaAg2Zn4", "space_group": "I4/mmm", "property": "optical response and colour of a metal", "method": {"name": "r²SCAN", "program": "dft", "known_error": "In our tests on 21 metals, its reflectance near 633 nm missed the measured one by 4 percentage points in the median, but by 19 to 28 in copper, TiN and AuAl₂, and in an earlier test by 38 in VN."}, "notes": ["The spectrum is that of independent particles, without local fields or spin–orbit coupling. The free electrons' damping isn't calculated, but taken as 0.1 eV. The transitions between bands are smeared by 0.1 eV, and their lifetimes, which would smooth peaks and dips, are left out.", "A reflectance is a flat surface's at normal incidence, and the colour is that of its mirror reflection in daylight. They and ε are means over polarisations. The film is free-standing and has that mean ε, and the sunlight is AM1.5G. The sphere is far smaller than the wavelength, and a value for a range is a mean over photon energy. The dip is the lowest clear local minimum from 390 to 750 nm, and its place is only rough.", "r²SCAN puts the filled d bands of Ag too high, so any transitions from them begin too low, in a true metal by some tenths of an eV.", "The lowest plasmon is taken as the first energy at which ε₁ rises through zero with an ε₂ under 2, or under 5 if that zero is sharp. The strongest peak of energy loss can lie far higher. Over 8 eV ε₁ often grazes zero, so the plasmon can be many eV wide, and another zero could have counted. Its energy hasn't been tested against measurement."], "values": {"unscreened_plasma_energy_of_free_electrons_eV": 5.45, "least_unscreened_plasma_energy_over_polarisations_eV": 5.18, "polarisation_of_plasmon_and_onset": "none, as they are those of the mean ε", "lowest_plasmon_eV": 10.73, "interband_onset_eV": null, "reflectance_percent": {"450 nm": 57, "550 nm": 50, "633 nm": 57, "650 nm": 59}, "permittivity_at_633_nm": {"ε1": -5.2, "ε2": 13}, "dip_in_reflectance": {"wavelength_nm": 570, "reflectance_percent": 48}, "interband_ε2": {"0.5 eV": 92, "0.75 eV": 53, "1 eV": 52, "1.25 eV": 25, "1.5 eV": 18, "2 eV": 12, "3 eV": 16, "5 eV": 3.4}, "plasmonic_quality_−ε1/ε2_at_633_nm": 0.41, "colour_CIELAB": {"L*": 77, "a*": 3, "b*": -6, "C*": 7}, "sunlight_absorbed_by_an_opaque_piece_percent": 32, "daylight_through_a_10_nm_film_percent": 28, "width_of_hyperbolic_range_eV": 0.0, "absorption_of_a_small_sphere_in_water_um2_per_um3": {"400 to 700 nm": 16, "700 to 1350 nm": 4.3}, "mean_interband_ε2_from_800_to_2500_nm": 44}, "structure": {"cell": {"a": 6.738, "c": 5.359}, "sites": [["Ca", "2a", 0, 0, 0], ["Ag", "4d", 0, 0.5, 0.25], ["Zn", "8h", 0.313, 0.313, 0]], "relaxed_in": "r²SCAN", "starting_structure": "a calculated one from the Alexandria database"}, "ground_state": {"method": "r²SCAN", "program": "dft", "energy_above_hull_meV_per_atom": 41, "magnetic_order": "none"}, "notes_on_the_results": {"notes": ["The free electrons' plasma energy is 5.45 eV (5.6 across c and 5.2 along c). The mean ε₁ first rises through zero at 2.22 eV, but with an ε₂ of 16 that is too damped to count as a plasmon. The lowest zero that is sharp, or has little loss, is the plasmon at 10.73 eV.", "Up to 8 eV, the mean ε₂ of the transitions between bands has local peaks of 94 at 0.5 eV and 18 at 2.8 eV. It is already over 1 at 0.3 eV, the lowest energy that is looked at, so no onset is given. A clear window, in which it stays under 1 just above the plasmon, is looked for only where the plasmon lies under 5 eV.", "Between 0.5 and 5 eV, a small sphere of it in water absorbs with its most prominent peak at 2.04 eV, where its cross-section for each volume is 18 μm² per μm³ and ε is −3.4 + 9.5i. By 5 eV that cross-section has risen further, to 156. The sphere's plasmon needs ε₁ near −3.5 and a small ε₂.", "From 2.16 eV to 2.43 eV, ε₁ is negative for one polarisation and positive for another. But to count as hyperbolic it has to be larger in size than ε₂ in both, and no such range is 0.05 eV wide. Within that stretch it comes nearest at 2.34 eV, where ε is −2.9 + 19i across c and 2.6 + 16i along c."]}, "run_times": {"this_property": ["r²SCAN single point with independent-particle optics (7 atoms, 8×8×8 k-mesh, 92 bands, k·p interpolation between the k-points): 60 s on 4 vCPUs (AMD EPYC)."]}}